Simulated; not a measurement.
{"formula": "Ni2CuZn", "space_group": "I4/mmm", "property": "electric field gradients and quadrupole couplings", "method": {"name": "r²SCAN", "program": "our DFT code", "known_error": "In our tests on 74 crystals, 83 quadrupole couplings of various elements lay typically 10% from the measured ones, and within 25% four times in five, though small ones can be far off."}, "notes": ["The gradients are for atoms at rest. Vzz is the tensor's principal value of largest size. A coupling is the size of eQVzz/h, for the isotope's tabulated quadrupole moment Q (Stone, IAEA, INDC(NDS)-0833, 2021).", "The gradient at Ni is less sure than the known error says. In our repeats of gradients over 0.3 × 10²¹ V/m² that passed our other checks, our DFT code's and VASP's sizes differed by over a quarter at 17 of 48 sites of Ni and 12 of 44 of Ir, against 4% of all others."], "caution": "Some of these results are doubtful; see the notes after them.", "structure": {"cell": {"a": 3.662, "c": 6.685}, "sites": [["Ni", "4d", 0, 0.5, 0.25], ["Cu", "2a", 0, 0, 0], ["Zn", "2b", 0, 0, 0.5]], "relaxed_in": "r²SCAN", "starting_structure": "a calculated one from the Alexandria database"}, "values": {"sites": {"Ni": {"Vzz_1e21_V_per_m2": 0.78, "asymmetry": 0.0, "isotope": "61Ni", "quadrupole_coupling_size_MHz": 3.05, "highest_NQR_line_MHz": 1.52}, "Cu": {"Vzz_1e21_V_per_m2": -1.34, "asymmetry": 0.0, "Vzz_axis": "along c", "isotope": "63Cu", "quadrupole_coupling_size_MHz": 7.13, "highest_NQR_line_MHz": 3.57}, "Zn": {"Vzz_1e21_V_per_m2": -1.06, "asymmetry": 0.0, "isotope": "67Zn", "quadrupole_coupling_size_MHz": 3.13, "highest_NQR_line_MHz": 0.94}}}, "ground_state": {"method": "r²SCAN", "program": "our DFT code", "energy_above_hull_meV_per_atom": 27, "magnetic_order": "none"}, "notes_on_the_results": {"notes": ["By Löwdin's projections, Cu's d orbitals hold 9.77 electrons, and dxy + dx²−y² − (dxz + dyz)/2 − dz² is +0.01, with z along the axis of Vzz. These counts move charge from anions to cations, so they compare only between sites with like neighbours, and to about 0.03 electron. A positive imbalance makes Vzz more positive, but uneven p orbitals, which aren't counted, often outweigh it.", "At Ni and Zn, a coarser mesh of k-points may change the gradient by up to a quarter, or by 0.04 × 10²¹ V/m² where it is small."]}, "run_times": {"this_property": ["Our DFT code, r²SCAN single point with electric field gradients (4 atoms, 23,328 k-points): 19 s on 16 vCPUs (AMD EPYC).", "Our DFT code, r²SCAN single point with electric field gradients (4 atoms, 9,216 k-points): 36 s on 4 vCPUs (AMD EPYC).", "Our DFT code, r²SCAN single point (4 atoms, 4,800 k-points): 24 s on 4 vCPUs (AMD EPYC).", "Together these used 9.1 vCPU-minutes."]}}